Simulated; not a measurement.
{"formula": "Sr2Zn5Sn", "space_group": "Cmcm", "property": "orbital make-up of the electronic states", "method": {"name": "r²SCAN, with Löwdin's projections of the states", "program": "our DFT code", "known_error": "In our tests on 61 crystals, our DFT code and VASP agreed within 0.05 eV on a centre and 1 point on a share nine times in ten, but another choice of orbitals often changes a share by 10 to 60% of itself, and typically moves a centre by 0.1 eV, or by 0.3 for an early metal's d and 0.7 for a metal's p."}, "notes": ["Our DFT code projects the states on free atoms' orbitals, made orthogonal by Löwdin's method, and our own script averages over energy, so counts and shares are approximate.", "A shell's centre is the mean energy of the middle 80% of its filled states, over all its element's atoms, and its marks are the means around their 10% and 90% points. Its count includes its share of the bonds, so a formally empty shell has one too.", "In our tests against measurement (in arXiv:1505.05245 and arXiv:2007.11150), r²SCAN put the d states of Zn and Cd 1.6 to 3.2 eV too high.", "Energies are from the Fermi level, and states are counted down to −17 eV. A shell may have gaps between its marks, so its centre is a mean and needn't be a level. Weight in a distant band can pull a mark far out, and the centre too.", "Densities of states are of both spins, and are converged to about 5%, except beside narrow peaks and in dips. Those at the Fermi level are averaged over about 0.1 eV, so beside a steep edge they take in its tail.", "The empty d shell of Sr is projected on for the shares, and not for the counts.", "The d shell of Sr is wide enough to take in part of the neighbours' states, so its weight at the Fermi level can be too high.", "These states are calculated without spin–orbit coupling, which would split Sn 5p."], "caution": "Some of these results are doubtful; see the notes after them.", "structure": {"cell": {"a": 4.622, "b": 16.759, "c": 9.271}, "sites": [["Sr", "4a", 0, 0, 0], ["Sr", "4c", 0, 0.2047, 0.25], ["Zn", "4c", 0, 0.3972, 0.25], ["Zn", "8f", 0, 0.1846, 0.6111], ["Zn", "8f", 0, 0.343, 0.509], ["Sn", "4c", 0, 0.5607, 0.25]], "relaxed_in": "r²SCAN", "starting_structure": "a guess, made by putting other elements into a structure that a learned potential had relaxed, and scaling its cell"}, "values": {"filled_shells": {"Zn 3d": {"electrons_per_atom": 10.0, "centre_eV": -7.35, "lower_mark_eV": -7.8, "upper_mark_eV": -6.9}, "Sn 5s": {"electrons_per_atom": 1.7, "centre_eV": -7.17, "lower_mark_eV": -8.4, "upper_mark_eV": -3.4}, "Sn 5p": {"electrons_per_atom": 4.1, "centre_eV": -1.78, "lower_mark_eV": -4.3, "upper_mark_eV": -0.4}}, "states_at_the_fermi_level_per_eV_per_atom": 0.61, "mean_states_per_eV_per_atom_in_ranges_from_the_fermi_level": {"−1.5 to 0 eV": 0.48, "−0.3 to 0 eV": 0.58, "0 to 0.3 eV": 0.53, "0 to 1.5 eV": 0.31}, "shares_at_the_fermi_level_percent": {"Sr 4d": 38, "Sn 5p": 14, "Zn 3d": 1, "Sn 5s": 1, "the rest": 47}, "states_at_the_fermi_level_per_eV_per_atom_of_its_element": {"Sr 4d": 0.93, "Zn 3d": 0.009, "Sn 5s": 0.025, "Sn 5p": 0.68}}, "ground_state": {"method": "r²SCAN", "program": "our DFT code", "energy_above_hull_meV_per_atom": 70, "magnetic_order": "none"}, "notes_on_the_results": {"notes": ["Within 1.5 eV of the Fermi level the density of states, per eV and atom and averaged over about 0.1 eV, is highest (0.61) at −0.05 eV. It stays above half of that from −1.83 to +0.33 eV, which reaches beyond those 1.5 eV. Within 1.5 eV of the Fermi level it is lowest (0.21) at the upper end of that range.", "The rest of the states lies in shells that aren't named, such as most elements' outer s, or in no orbital, as between the atoms. At the Fermi level it is so large that the named shells are a poor description. Most metals' empty p shells aren't projected on, so their neighbours' counts and shares take in part of that weight."]}, "run_times": {"this_property": ["Our DFT code, r²SCAN single point with density of states, 2 runs (16 atoms, 256 k-points, 1,575-point k-mesh for the density of states): 82 to 99 s each on 16 vCPUs (AMD EPYC).", "Of these, the runs added for the analysis of the shells (methods run: r²SCAN) used 22 vCPU-minutes.", "Of these, the runs added for the analysis of the Fermi level (methods run: r²SCAN) used 26 vCPU-minutes.", "A calculation may also rest on runs that weren't added for it."]}}